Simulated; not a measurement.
{"series": "Guests in place of Si at 0.0 and 5.0 Å in TiSi(210)", "what_changes": "the guest", "about": "These values are gathered from the members' own records, and the series may have further members that aren't given here. A pair of members is compared in the methods that have both. The methods disagree on it if two put it in opposite orders, each by more than any stated margin, and it's otherwise too close to tell if one is within that margin. Signs are counted likewise. A percentage is null where the mean size is within the margin. Agreement between methods doesn't show that they're right.", "quantities": [{"quantity": "the formation energy at the inner site, in eV", "methods_and_checks": ["Plane-wave PAW DFT in VASP 6.6.1, with its usual datasets at 450 eV. rev-vdW-DF2 made the structures, from the proposals of the learned potential PET-MAD. RPBE, BEEF-vdW and r²SCAN+rVV10 are single points on those, with all lengths scaled to each one's own lattice. The face is an ideal one, in a small cell with no other defect, and energies are electronic unless they say otherwise. The outer site is that element's outermost, and the inner one the deepest that was calculated on the same sublattice, each with its depth under the face's outermost atoms. B, C, N, O, P, S, the halogens, Ga, As, In and Sb are counted from their hydrides less H2, H from H2, Mn from its free atom, and the rest from their solids. Our check against measurements, mostly quoted ones, had only lone atoms in pure metals, with no halogen and only two on a lattice site. It added the interstitials' zero-point energies. For the deepest H's energy against the enthalpy of solution in the bulk, in 14 cases (H), rev-vdW-DF2 was off by a mean 0.11 eV (24% of their mean size), and by 21% in the changes between them, which met our mark. The first figure is 42% in RPBE, 52% in BEEF-vdW and 23% in r²SCAN+rVV10. For the face's state against the deepest, beside the enthalpy of segregation, in 15 cases (C, S, Si and H), rev-vdW-DF2 was off by a mean 0.29 eV (23% of their mean size), and by 56% in the changes between them, which missed our mark. The first figure is 25% in RPBE, 25% in BEEF-vdW and 30% in r²SCAN+rVV10. Those on a lattice site were off by 0.70 eV (50%) and 0.75 eV (79%), against measurements that we had marked beforehand as weak."], "members": [{"member": "H", "note": "At 0.0 Å the guest lies 1.4 Å off the site, at the side of the vacancy, whose own cost these energies include. At 5.0 Å the guest lies 1.0 Å off the site, at the side of the vacancy, whose own cost these energies include.", "rev-vdW-DF2": 1.84, "RPBE": 1.87, "BEEF-vdW": 2.0, "r²SCAN+rVV10": 1.94}, {"member": "B"}, {"member": "C", "rev-vdW-DF2": 2.81, "RPBE": 3.34, "BEEF-vdW": 3.04, "r²SCAN+rVV10": 3.15}, {"member": "N", "rev-vdW-DF2": 1.2, "RPBE": 1.82, "BEEF-vdW": 1.61, "r²SCAN+rVV10": 1.54}, {"member": "O"}, {"member": "F", "note": "At 0.0 Å the guest lies 1.4 Å off the site, beside or over the vacancy, rather than in it. At 5.0 Å the guest lies 0.8 Å off the site, beside or over the vacancy, rather than in it.", "rev-vdW-DF2": 1.41, "RPBE": 1.78, "BEEF-vdW": 1.56, "r²SCAN+rVV10": 1.38}, {"member": "Mg", "rev-vdW-DF2": 2.65, "RPBE": 2.61, "BEEF-vdW": 2.67, "r²SCAN+rVV10": 2.79}, {"member": "Al"}, {"member": "P", "r²SCAN+rVV10": -0.7}, {"member": "S", "rev-vdW-DF2": -0.03}, {"member": "Ti", "rev-vdW-DF2": 2.63, "RPBE": 2.63, "BEEF-vdW": 2.66, "r²SCAN+rVV10": 2.86}, {"member": "Ni"}, {"member": "Cu", "rev-vdW-DF2": 1.34, "RPBE": 1.28, "BEEF-vdW": 1.4, "r²SCAN+rVV10": 1.37}, {"member": "Zn", "note": "The state at 0.7 Å may be a magnet, as its test with spin gave no usable energy.", "rev-vdW-DF2": 1.18, "RPBE": 1.19, "BEEF-vdW": 1.28, "r²SCAN+rVV10": 1.17}, {"member": "Ga"}, {"member": "Ge", "BEEF-vdW": 0.5}, {"member": "As", "RPBE": 0.0}, {"member": "Br", "note": "At 0.0 Å the guest lies 1.4 Å off the site, beside or over the vacancy, rather than in it.", "rev-vdW-DF2": 2.86, "RPBE": 3.62, "BEEF-vdW": 3.4, "r²SCAN+rVV10": 3.27}, {"member": "Mo", "rev-vdW-DF2": 2.78, "RPBE": 2.72, "BEEF-vdW": 2.82, "r²SCAN+rVV10": 3.0}, {"member": "Ru", "rev-vdW-DF2": 1.52, "RPBE": 1.42, "BEEF-vdW": 1.56, "r²SCAN+rVV10": 1.57}, {"member": "Rh"}, {"member": "Ag", "rev-vdW-DF2": 2.44, "RPBE": 2.46, "BEEF-vdW": 2.73, "r²SCAN+rVV10": 2.61}, {"member": "In"}, {"member": "Sn", "note": "The state at 0.0 Å may be a magnet, as its test with spin gave no usable energy.", "rev-vdW-DF2": 1.89, "RPBE": 2.04, "BEEF-vdW": 2.15, "r²SCAN+rVV10": 1.99}, {"member": "Sb"}, {"member": "I", "note": "At 0.0 Å the guest lies 1.6 Å off the site, beside or over the vacancy, rather than in it.", "rev-vdW-DF2": 3.61, "RPBE": 4.41, "BEEF-vdW": 4.13, "r²SCAN+rVV10": 4.08}, {"member": "Hf", "rev-vdW-DF2": 3.39, "RPBE": 3.44, "BEEF-vdW": 3.5, "r²SCAN+rVV10": 3.7}, {"member": "W", "rev-vdW-DF2": 3.16, "RPBE": 3.12, "BEEF-vdW": 3.25, "r²SCAN+rVV10": 3.41}, {"member": "Ir", "r²SCAN+rVV10": 0.7}, {"member": "Pt"}]}, {"quantity": "the energy at the outer site over that at the inner, in eV", "methods_and_checks": ["Plane-wave PAW DFT in VASP 6.6.1, with its usual datasets at 450 eV. rev-vdW-DF2 made the structures, from the proposals of the learned potential PET-MAD. RPBE, BEEF-vdW and r²SCAN+rVV10 are single points on those, with all lengths scaled to each one's own lattice. The face is an ideal one, in a small cell with no other defect, and energies are electronic unless they say otherwise. The outer site is that element's outermost, and the inner one the deepest that was calculated on the same sublattice, each with its depth under the face's outermost atoms. B, C, N, O, P, S, the halogens, Ga, As, In and Sb are counted from their hydrides less H2, H from H2, Mn from its free atom, and the rest from their solids. Our check against measurements, mostly quoted ones, had only lone atoms in pure metals, with no halogen and only two on a lattice site. It added the interstitials' zero-point energies. For the deepest H's energy against the enthalpy of solution in the bulk, in 14 cases (H), rev-vdW-DF2 was off by a mean 0.11 eV (24% of their mean size), and by 21% in the changes between them, which met our mark. The first figure is 42% in RPBE, 52% in BEEF-vdW and 23% in r²SCAN+rVV10. For the face's state against the deepest, beside the enthalpy of segregation, in 15 cases (C, S, Si and H), rev-vdW-DF2 was off by a mean 0.29 eV (23% of their mean size), and by 56% in the changes between them, which missed our mark. The first figure is 25% in RPBE, 25% in BEEF-vdW and 30% in r²SCAN+rVV10. Those on a lattice site were off by 0.70 eV (50%) and 0.75 eV (79%), against measurements that we had marked beforehand as weak."], "members": [{"member": "H", "note": "At 0.0 Å the guest lies 1.4 Å off the site, at the side of the vacancy, whose own cost these energies include. At 5.0 Å the guest lies 1.0 Å off the site, at the side of the vacancy, whose own cost these energies include.", "RPBE": -0.21, "r²SCAN+rVV10": -0.25}, {"member": "B", "rev-vdW-DF2": 0.7, "RPBE": 0.69, "BEEF-vdW": 0.69, "r²SCAN+rVV10": 0.74}, {"member": "C", "rev-vdW-DF2": -0.44, "RPBE": -0.49, "r²SCAN+rVV10": -0.5}, {"member": "N", "RPBE": -0.72, "r²SCAN+rVV10": -0.74}, {"member": "O", "r²SCAN+rVV10": -0.81}, {"member": "F", "note": "At 0.0 Å the guest lies 1.4 Å off the site, beside or over the vacancy, rather than in it. At 5.0 Å the guest lies 0.8 Å off the site, beside or over the vacancy, rather than in it.", "rev-vdW-DF2": -1.62, "RPBE": -1.75, "BEEF-vdW": -1.8, "r²SCAN+rVV10": -1.61}, {"member": "Mg", "rev-vdW-DF2": -0.68, "RPBE": -0.55, "r²SCAN+rVV10": -0.57}, {"member": "Al", "rev-vdW-DF2": 0.1, "RPBE": 0.17, "BEEF-vdW": 0.14, "r²SCAN+rVV10": 0.18}, {"member": "P", "RPBE": -0.74, "BEEF-vdW": -0.75}, {"member": "S", "rev-vdW-DF2": -1.61, "RPBE": -1.74, "BEEF-vdW": -1.79, "r²SCAN+rVV10": -1.77}, {"member": "Ti", "rev-vdW-DF2": -0.13, "RPBE": -0.11, "BEEF-vdW": -0.17, "r²SCAN+rVV10": -0.06}, {"member": "Ni", "rev-vdW-DF2": 0.87, "RPBE": 0.87, "BEEF-vdW": 0.77, "r²SCAN+rVV10": 1.1}, {"member": "Cu", "RPBE": 0.64}, {"member": "Zn", "note": "The state at 0.7 Å may be a magnet, as its test with spin gave no usable energy.", "RPBE": 0.27, "BEEF-vdW": 0.18}, {"member": "Ga", "rev-vdW-DF2": -0.06, "RPBE": -0.1, "BEEF-vdW": -0.17, "r²SCAN+rVV10": 0.03}, {"member": "Ge", "rev-vdW-DF2": -0.56, "BEEF-vdW": -0.66}, {"member": "As", "rev-vdW-DF2": -1.23, "RPBE": -1.31, "BEEF-vdW": -1.35, "r²SCAN+rVV10": -1.33}, {"member": "Br", "note": "At 0.0 Å the guest lies 1.4 Å off the site, beside or over the vacancy, rather than in it.", "rev-vdW-DF2": -3.47, "RPBE": -3.74, "BEEF-vdW": -3.88, "r²SCAN+rVV10": -3.83}, {"member": "Mo", "rev-vdW-DF2": 0.0, "RPBE": 0.02, "BEEF-vdW": -0.09, "r²SCAN+rVV10": 0.08}, {"member": "Ru", "rev-vdW-DF2": 0.14, "RPBE": 0.15, "BEEF-vdW": -0.02}, {"member": "Rh", "rev-vdW-DF2": 0.1, "RPBE": 0.09, "BEEF-vdW": -0.11, "r²SCAN+rVV10": 0.27}, {"member": "Ag", "RPBE": -0.5, "BEEF-vdW": -0.69}, {"member": "In", "rev-vdW-DF2": -1.24, "RPBE": -1.32, "BEEF-vdW": -1.45, "r²SCAN+rVV10": -1.24}, {"member": "Sn", "note": "The state at 0.0 Å may be a magnet, as its test with spin gave no usable energy.", "rev-vdW-DF2": -1.69, "RPBE": -1.74, "BEEF-vdW": -1.88, "r²SCAN+rVV10": -1.77}, {"member": "Sb", "rev-vdW-DF2": -2.27, "RPBE": -2.33, "BEEF-vdW": -2.41, "r²SCAN+rVV10": -2.44}, {"member": "I", "note": "At 0.0 Å the guest lies 1.6 Å off the site, beside or over the vacancy, rather than in it.", "rev-vdW-DF2": -4.36, "RPBE": -4.61, "BEEF-vdW": -4.72, "r²SCAN+rVV10": -4.77}, {"member": "Hf", "rev-vdW-DF2": -0.77, "RPBE": -0.78, "BEEF-vdW": -0.83}, {"member": "W", "rev-vdW-DF2": 0.2, "RPBE": 0.26}, {"member": "Ir", "rev-vdW-DF2": 0.27, "RPBE": 0.28, "BEEF-vdW": 0.09, "r²SCAN+rVV10": 0.47}, {"member": "Pt", "rev-vdW-DF2": 0.1, "RPBE": 0.06, "BEEF-vdW": -0.15, "r²SCAN+rVV10": 0.27}]}]}